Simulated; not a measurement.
{"formula": "HgZn3O4", "space_group": "Pmn2_1", "property": "refractive index and optical absorption", "method": {"name": "r²SCAN by independent particles, moved to HSE06's gap, without excitons, local fields, phonons or spin–orbit coupling", "program": "dft"}, "notes": ["Optical spectrum by independent particles, in the DFT code with r²SCAN, without excitons, local fields, phonons or spin–orbit coupling. Every transition is moved up by 1.12 eV, which makes the least direct gap 1.23 eV, as in HSE06. That is also its band gap.", "The remaining notes are on the crystal's structure and ground state.", "The ground state's two gaps alone don't show whether spin–orbit coupling has inverted the bands.", "The gap of an oxide of Zn, Cd, In or tetravalent Sn in r²SCAN is often half the real one."], "caution": "Some of these results are doubtful; see the notes after them.", "structure": {"cell": {"a": 6.678, "b": 5.775, "c": 5.414}, "sites": [["Hg", "2a", 0, 0.164, 0], ["Zn", "2a", 0, 0.8217, 0.4975], ["Zn", "4b", 0.2487, 0.336, 0.4953], ["O", "2a", 0, 0.1571, 0.423], ["O", "2a", 0, 0.7935, 0.8606], ["O", "4b", 0.2266, 0.6502, 0.3573]], "relaxed_in": "r²SCAN", "starting_structure": "a calculated one from the Alexandria database"}, "values": {"refractive_index_at_589_nm": null, "onset_of_direct_absorption_at_1_per_μm_eV": null}, "ground_state": {"method": "r²SCAN", "program": "dft", "energy_above_hull_meV_per_atom": 54, "magnetic_order": "none"}, "notes_on_the_results": {"notes": ["The unshifted direct gap is under 0.15 eV. The dipoles grow as one over that gap, and a shift doesn't shrink them, so the absorption near the edge can be far too high. So none of the figures in these notes is given as a value.", "The transition across r²SCAN's least direct gap, at Γ, is allowed: its Kane energy 2|p|²/m is 1.2 eV, as a mean over polarisations (3.5 along a, 0.00 along b and 0.00 along c). Another strong one lies only 0.03 eV higher, and isn't counted.", "Averaged over polarisations, absorption reaches 1 per μm (10⁴ cm⁻¹) at 1.23 eV, which is at the band gap of 1.23 eV, and 10 per μm at 1.60 eV. At 589 nm (2.10 eV) it is 13 per μm.", "Some polarisation reaches 1 per μm at 1.23 eV, and at 1.36 eV all of them do, a spread of 0.13 eV. By axis, it is first reached at 1.23 eV along a, 1.25 eV along b and 1.36 eV along c.", "Up to 8 eV, the mean ε₂ has peaks of 3.0 at 1.6 eV, 3.0 at 4.9 eV and 2.3 at 6.9 eV.", "With the ions held, the mean permittivity is 5.56 in the static limit, for a long-wave index of 2.36 and a birefringence of 0.044. At 589 nm the mean refractive index is 2.21 (2.14 along a, 2.17 along b and 2.33 along c), with a birefringence of 0.192. That photon's energy lies above the direct gap, so the index there is the real part of a complex one, and can change fast with the wavelength. The mean index doesn't rise from 656 nm to 486, where it is 2.31 and 2.09, so it has no Abbe number.", "Sunlight (AM1.5G) offers 38.5 mA/cm² above the band gap of 1.23 eV, of which a film 500 nm thick on a mirror, with no reflection at its front, absorbs 38.2. With only the radiative loss of a perfect absorber with that gap, the film's efficiency would be 32.9%.", "The shift exceeds the gap that it corrects, so the strength of the absorption near the edge is uncertain. If p, d or f levels of Hg form a band edge, spin–orbit coupling mixes them, which can shrink the spread between polarisations."], "on_the_method": {"known_error": "Our tests don't cover a spectrum that fails its checks."}}, "run_times": {"this_property": ["HSE06 single point (16 atoms, 90 k-points): 73 s on 16 vCPUs (Intel Xeon).", "r²SCAN single point with independent-particle optics, 2 runs (16 atoms, 160 k-points): 66 s (1 k-point for the optics, 19 empty bands) and 54 min (47 empty bands) on 4 vCPUs.", "Together these used 4.0 vCPU-hours."]}}